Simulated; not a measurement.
{"formula": "Ge2SeS", "space_group": "P2_1/m", "property": "point defect", "of": {"defect": "interstitial H"}, "method": {"name": "r²SCAN+rVV10 supercell at one k-point, searched from several starting structures in PBEsol, corrected for its size, and set against HSE06's band edges", "program": "VASP 6.6.1, with our DFT code for the band edges and the permittivity, and pydefect 0.10.1 for the correction", "known_error": "Hydrogen's levels were 0.07 eV from measured ones on average in eight semiconductors; formation energies were 0.5 eV off for Schottky and Frenkel pairs, nearly all in halides, and a like calculation of neutral oxygen vacancies was 0.8 eV off."}, "notes": ["Charges from +1 to −1 were calculated, in a supercell of 48 atoms whose images lie 9.7 Å apart. There, at one mean-value k-point, away from Γ, VASP relaxed twelve defect structures with PBEsol, and then, with r²SCAN+rVV10, the best at each charge that the defect held. A relaxation stops, often at its first step in the second functional, once it is predicted to gain under 4 meV more in the first or 8 meV in the second, and that gain is counted. One that runs out of steps may have up to 50 meV left. The size correction (after Kumagai and Oba) uses a static permittivity of 17 to 22 by axis.", "H₂ is taken as no richer than at 1000 K and 1 bar, and all else is at 0 K. Steam and hydrogen's other gaseous compounds are counted only as solids at 0 K, so in a crystal that hydrogen reduces easily the true formation energy is higher.", "Only its likeliest places were calculated, so a lower one may have been missed. Only the nearest neighbours are listed, so longer bonds may be left out.", "The remaining notes are on the crystal's structure and ground state.", "The gap in r²SCAN+rVV10 is typically 20 to 30% too narrow, by our tests."], "values": {"host_band_gap_eV": 1.54, "stable_charges": [1, -1], "transition_levels": [{"charges": "+1/-1", "above_valence_band_eV": 0.74, "below_conduction_band_eV": 0.8}], "formation_energy_with_fermi_level_at_valence_band_top_eV": {"+1": 0.9, "0": 2.12, "-1": 2.38}, "formation_energy_with_fermi_level_in_mid_gap_eV": 1.61, "growth_for_these_energies": {"favours_the_defect": "most", "chemical_potentials_from_elements_at_0_K_eV": {"H": -0.71}, "in_equilibrium_with": ["H₂ gas at 1000 K and 1 bar"]}, "capture_of_a_carrier": {"charge_before": 0, "captures": "hole", "zero_phonon_line_eV": 1.22, "relaxation_energy_eV": 0.52, "mean_phonon_energy_meV": 121, "huang_rhys_factor": null, "classical_barrier_to_nonradiative_capture_eV": 0.24, "emission_peak_if_radiative_eV": 0.7, "emission_width_at_300_K_eV": 0.59}}, "structure": {"cell": {"a": 4.499, "b": 3.708, "c": 10.725, "beta": 90.54}, "sites": [["Ge", "2e", 0.1103, 0.25, 0.3669], ["Ge", "2e", 0.3631, 0.25, 0.8847], ["Se", "2e", 0.5082, 0.25, 0.6536], ["S", "2e", 0.9856, 0.25, 0.1462]], "relaxed_in": "r²SCAN+rVV10", "starting_structure": "an ordered model of a disordered alloy, made by putting other elements into a structure from the Materials Project or the Crystallography Open Database and relaxing it with the learned potential PET-OMat"}, "ground_state": {"method": "r²SCAN+rVV10", "program": "our DFT code", "energy_above_hull_meV_per_atom": 30, "magnetic_order": "none"}, "repeats": [{"of": "the study of a defect", "report": ["Where the record gives no value, any figure that this repeat has for it isn't a value either.", "With r²SCAN+rVV10, our DFT code recomputed the charge states that are stable or nearly so, on VASP's structures, with its own PAW files and elemental energies. The conditions of growth, the permittivity and HSE06's shift of the band edges weren't recomputed. Our DFT code's orbitals weren't examined, so VASP's runs decide which states count, and which of them move with a band edge. VASP's values are in brackets. Counting from the valence-band top, it has (+1/−1) at 0.74 eV (0.74 eV). The defect's formation energy in mid-gap is 1.63 eV (1.61 eV), and its cost as H⁺ at the valence-band top is 0.92 eV (0.90 eV), and its emission peaks at 0.70 eV (0.70 eV). The band is 0.59 eV wide (0.59 eV) at 300 K, but that keeps the phonons' energy from VASP's forces. The light is that of the transition that was picked from VASP's levels, and its relaxation is 0.51 eV (0.52 eV).", "The repeat doesn't remove any doubt that the notes give."], "run_times": {"this_calculation": ["Our DFT code, r²SCAN+rVV10 single point, 5 runs (1 k-point): from 16 s (49 atoms, charged cell) to 30 s (49 atoms, spin-polarised) on 4 vCPUs (AMD EPYC), summing to 1.7 min.", "pydefect, finite-size charge corrections, 3 runs: 3 s each on 4 vCPUs (AMD EPYC), summing to 9 s.", "Our DFT code, r²SCAN+rVV10 single point with band energies, 2 runs (8 atoms, 120 k-points): 9 s (bands at 4 k-points) and 14 s (bands at 26 k-points) on 4 vCPUs (AMD EPYC).", "Together these used 9.0 vCPU-minutes."]}}], "notes_on_the_results": {"notes": ["Aligned by the mean electrostatic potential, HSE06's valence-band top lies 0.16 eV below r²SCAN+rVV10's, and its conduction-band bottom 0.19 eV above r²SCAN+rVV10's, whose gap is 1.20 eV with the supercell's settings. Unless it is said below, a deep level stays put while those edges move, so its depth changes by that edge's shift.", "The level (+1/−1) takes more than one electron at once (negative U), and there the charge 0 lies 0.48 eV higher.", "At a charge of +1, it has 1 S at 1.36 Å, and one Ge atom has moved 1.1 Å away from it. At a charge of −1, it has 2 Ge at 1.76 Å.", "At a charge of 0 the defect can capture a hole from the valence-band top, which frees 1.22 eV. The atoms then move, by 4.1 amu^½ Å in mass-weighted distance, and give 0.52 eV to phonons, so the emission peaks at 0.70 eV. Of that relaxation, 0.07 eV is the correction for the cell's size, mostly for the ions' polarisation beyond it. The motion and its forces are only those within the cell. By the forces that set off that motion, the phonons' mean energy is 121 meV, and so the Huang–Rhys factor is 4.3. That makes the band 0.59 eV wide at half its height in the cold, and 0.59 eV at 300 K. The two states' parabolas cross 0.24 eV up, which is the classical barrier to capture without light. Any error in HSE06's gap passes into these energies. This capture is at the level (+1/0), 1.22 eV above the valence-band top and 0.32 eV below the conduction-band bottom. That isn't among the levels above, since the state at a charge of 0 misses being stable by 0.48 eV where it comes nearest. In that state, with one unpaired electron and 54% of the atoms' spin on one Ge and one S, it has 1 S at 1.50 Å, and one Ge atom has moved 0.7 Å away from it. Stiff modes rule the phonons' mean energy, and far softer ones the atoms' motion, so that Huang–Rhys factor can't be trusted. In our tests in GaN, this method's emission peaks were 0.15 to 0.9 eV too low."]}, "run_times": {"this_property": ["Our DFT code, r²SCAN single point, 2 runs (8 atoms): 7 s (60 k-points) and 12 s (200 k-points) on 4 vCPUs (AMD EPYC).", "Our DFT code, r²SCAN single point with band energies, 3 runs (8 atoms): from 6 s (60 k-points, bands at 24 k-points) to 16 s (60 k-points, bands at 110 k-points) on 4 vCPUs (AMD EPYC), summing to 33 s.", "Our DFT code, HSE06 single point with band energies (8 atoms, 96 k-points, bands at 4 k-points): 1.8 min on 16 vCPUs (AMD EPYC).", "Our DFT code, r²SCAN DFPT Γ-point phonons, permittivity and Born charges with their ground state (8 atoms, 120 k-points, 360-point k-mesh for the density and further k-points of its own for the field's response): 2.0 min on 16 vCPUs (AMD EPYC).", "pydefect, finite-size charge corrections, 14 runs: 2 to 4 s each on 4 vCPUs (Intel Xeon), summing to 43 s.", "Its runs, timed or not, include those on the perfect crystal, and any on an element, but not those behind its hull of competing phases."]}}